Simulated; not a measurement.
{"formula": "Mg2AgSn", "space_group": "P4/mmm", "property": "relaxed structure and formation energy", "method": {"name": "r²SCAN", "program": "dft", "known_error": "On alloys and other crystals with few anions or none in our tests, it missed measured formation enthalpies by 0.05 eV per atom and volumes by 1.5% on average. Its competing phases and elements may have used any of our builds. Put on one zero, their energies agreed within 0.13 meV per atom in nine of ten, but about one magnetic run in fifty ended in another state."}, "notes": ["A learned potential took the relaxation's first steps, and DFT finished it. No distortion of lower symmetry was looked for, except any that an order of spins or orbitals brings, so the crystal may be unstable against one.", "The values with spin–orbit coupling rest on a further run, with no atom moved. All the others leave it out.", "The hull is built from a list of measured and predicted phases of these elements, in the same method. Most of those were relaxed by a learned potential and then loosely by DFT, which in a few left the potential's cell as it was.", "In our tests the cohesive energies of 22 transition metals missed by 0.4 eV per atom on average, and a compound carries its elements' errors in proportion.", "The states at the Fermi level are averaged over about 0.1 eV.", "The formation energy is relative to hcp Mg, fcc Ag and grey Sn.", "r²SCAN puts grey tin, the reference for Sn, about 0.1 eV per atom too far below white tin, the metal (against the real difference in Mehl et al., arXiv:2010.07168). So a metal's formation energy can be about 0.1 eV too high for each Sn atom, as our fit to measured intermetallics also finds, with a wide scatter. That changes its energy above the hull only where elemental Sn is a competing phase."], "caution": "Some of these results are doubtful; see the notes after them.", "structure": {"cell": {"a": 3.314, "c": 7.595}, "sites": [["Mg", "2g", 0, 0, 0.2158], ["Ag", "1c", 0.5, 0.5, 0], ["Sn", "1d", 0.5, 0.5, 0.5]], "relaxed_in": "r²SCAN", "before_relaxation": {"source": "a calculated one from the Alexandria database", "space_group": "P4/mmm", "cell": {"a": 3.416, "c": 7.302}, "sites": [["Mg", "2g", 0, 0, 0.2145], ["Ag", "1c", 0.5, 0.5, 0], ["Sn", "1d", 0.5, 0.5, 0.5]]}}, "values": {"formation_energy_eV_per_atom": -0.117, "energy_above_hull_meV_per_atom": 91, "cohesive_energy_eV_per_atom": 2.5, "band_gap_eV": 0.0, "states_at_fermi_level_per_eV_per_atom": 0.33, "unenhanced_sommerfeld_coefficient_mJ_per_K2_per_mol_of_atoms": 0.77, "density_g_per_cm3": 5.48, "volume_Å3_per_atom": 20.85, "magnetic_order": "none", "formation_energy_with_spin_orbit_eV_per_atom": -0.117, "band_gap_with_spin_orbit_eV": 0.0, "states_at_fermi_level_with_spin_orbit_per_eV_per_atom": 0.33, "dimensions_of_bonding": 3, "is_polar": false, "nearest_neighbours_Å": {"Mg–Ag": 2.86, "Mg–Sn": 3.19}, "neighbours": {"Mg": "4 Ag at 2.86 Å, 4 Sn at 3.19 Å and 5 Mg (1 at 3.28 and 4 at 3.31 Å)", "Ag": "8 Mg at 2.86 Å and 4 Ag at 3.31 Å", "Sn": "8 Mg at 3.19 Å and 4 Sn at 3.31 Å"}, "shortest_distances_of_other_pairs_Å": {"Ag–Sn": 3.8}, "lowest_mixture_of_other_formulas": [{"formula": "Mg2Sn", "space_group": "Fm-3m", "share_of_atoms": 0.375, "formation_energy_eV_per_atom": -0.26, "structure_is_from": "the Materials Project"}, {"formula": "MgAgSn", "space_group": "F-43m", "share_of_atoms": 0.375, "formation_energy_eV_per_atom": -0.153, "structure_is_by_analogy": true}, {"formula": "MgAg", "space_group": "Pm-3m", "share_of_atoms": 0.25, "formation_energy_eV_per_atom": -0.211, "structure_is_from": "the Materials Project"}], "energy_above_that_mixture_meV_per_atom": 91}, "notes_on_the_results": {"notes": ["Learned potentials relaxed some other structures of this formula and put them higher, and DFT didn't calculate them, so one may still be lower. The nearest is in space group Fm-3m, and is estimated to lie about 10 meV per atom higher.", "The relaxed crystal is itself among the listed phases, one from Alexandria.", "No lower state came from starting with parallel or opposed spins."]}, "run_times": {"relaxation_and_ground_state": ["The learned potential PET-MAD, first guess at the structure, which DFT may not use (4 atoms): 13 s on 4 vCPUs (AMD EPYC).", "r²SCAN single point, 10 runs: from 5 s (4 atoms, 384 k-points, light settings) to 16 s (8 atoms, 256 k-points, spin-polarised, light settings) on 4 vCPUs (AMD EPYC), summing to 95 s.", "r²SCAN relaxation (4 atoms, 486 k-points, 5 steps): 11 s on 4 vCPUs (AMD EPYC).", "r²SCAN relaxation (4 atoms, 2,352 k-points, 6 steps): 15 s on 16 vCPUs (AMD EPYC).", "r²SCAN single point with band energies (4 atoms, 576 k-points, bands at 228 k-points): 10 s on 4 vCPUs (AMD EPYC).", "r²SCAN single point with density of states (4 atoms, 1,728 k-points): 15 s on 4 vCPUs (AMD EPYC).", "r²SCAN+SOC single point with density of states (4 atoms, 1,728 k-points): 22 s on 16 vCPUs (AMD EPYC).", "Together these used 19 vCPU-minutes."]}}